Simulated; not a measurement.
{"formula": "Ca2Cu3Ge5", "space_group": "Ibam", "property": "plasma frequency and Fermi velocity", "method": {"name": "r²SCAN", "program": "The DFT code and BoltzTraP2 26.3.1", "known_error": "In our tests on 28 metals, its plasma frequencies missed the measured ones by 13% in the median and were mostly too high, most of all in the magnets Fe and FeSn, at 1.7 and 2.6 times the measured."}, "notes": ["BoltzTraP2 interpolated the bands from 5067 irreducible k-points. The sums over the Fermi surface are at 300 K, without spin–orbit coupling. The plasma frequency is Drude's, unscreened. All electrons are taken to have one mean free path λ, which isn't calculated. Correlations that make electrons heavier are left out."], "values": {"plasma_frequency_eV": 4.07, "rms_fermi_velocity_1e5_m_per_s": 6.72, "resistivity_times_mean_free_path_1e-16_ohm_m2": 22.3, "lowest_plasma_frequency_eV": 2.62, "highest_plasma_frequency_eV": 5.43, "resistivity_times_mean_free_path_along_best_axis_1e-16_ohm_m2": 14.0, "resistivity_times_mean_free_path_along_worst_axis_1e-16_ohm_m2": 40.7}, "structure": {"cell": {"a": 10.417, "b": 11.665, "c": 5.89}, "sites": [["Ca", "8j", 0.2423, 0.3735, 0], ["Cu", "4a", 0, 0, 0.25], ["Cu", "8j", 0.1273, 0.6325, 0], ["Ge", "4b", 0.5, 0, 0.25], ["Ge", "8g", 0, 0.2409, 0.25], ["Ge", "8j", 0.1459, 0.1127, 0]], "relaxed_in": "r²SCAN", "starting_structure": "a calculated one from the Alexandria database"}, "ground_state": {"method": "r²SCAN", "program": "dft", "energy_above_hull_meV_per_atom": 56, "magnetic_order": "none"}, "notes_on_the_results": {"notes": ["The plasma frequency is 5.43 eV along c, 3.66 along b and 2.62 along a, with a root mean square of 4.07. On their own k-mesh, these sums have 0.25 states per eV and atom at the Fermi level.", "The resistivity times λ is 14.0 × 10⁻¹⁶ Ω m² along c, 25.7 along b and 40.7 along a, with a harmonic mean of 22.3."]}, "run_times": {"this_property": ["r²SCAN single point with band energies, 18 runs (20 atoms, 144 k-points): from 12 s (bands at 51 k-points) to 3.7 min (bands at 844 k-points) on 16 vCPUs, summing to 30 min.", "BoltzTraP2, band interpolation and Boltzmann transport, 5 runs (20 atoms, 5 bands): from 3 s (51 irreducible k-points) to 20 s (1,840 irreducible k-points) on 4 vCPUs (Intel Xeon), summing to 44 s.", "BoltzTraP2, band interpolation and Boltzmann transport (20 atoms, 5 bands, 5,067 irreducible k-points): 77 s on 32 vCPUs (Intel Xeon).", "Together these used 8.8 vCPU-hours."]}}